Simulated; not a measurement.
{"molecule": "SiH2(OMe)2", "what": "The cross section and rate for the ionisation of dimethoxysilane by electrons, with its polarisability, in the gas", "formula": "C2H8O2Si", "ligands": {"OMe": "methoxo"}, "about": "Each species is calculated as one molecule in vacuum, in its lowest form found. Molecules are chosen to fill series, and some have never been made.", "series": ["The ions of MH2(OMe)2, in the gas", "The ions of Si(OMe)2X2, in the gas", "The ions of SiH2X2, in the gas", "The ions of SiHₙ(OMe)2, in the gas", "The ions of SiH₄₋ₙ(OMe)ₙ, in the gas", "The ions of SiH2(OMe)ₙ, in the gas"], "method": {"structure": "The lowest form found of the neutral, a singlet, from starts that the learned potential OrbMol-v2 proposed. It was relaxed in ωB97X-D3(BJ), in PySCF.", "cross_section": "The binary-encounter-Bethe (BEB) model of Kim and Rudd (Phys. Rev. A 50, 3954), a formula with no fitted constant, on the binding and kinetic energies of Hartree–Fock orbitals from PySCF 2.15.1. Those are in def2-TZVP. The level with the largest share (69%) of the orbital that ωB97X-D3(BJ)'s ion lacks is moved to ωB97M-V's vertical ionisation energy, as is any that lies above that, and the others keep Hartree–Fock's energies, which are often too deep. The rates depend strongly on those levels, so they're rougher than the peak. It's the total over all the ions that a collision gives, but leaves out excitation followed by autoionisation. Orbitals of like energies are listed together. Atoms beyond Ne have that basis uncontracted, and SBKJC core potentials, after Huo and Kim (Chem. Phys. Lett. 319, 576). Ionisation from those cores is left out.", "on_G₀W₀'s_levels": "The same sum, on ωB97X-D3(BJ)'s orbitals in that basis, with their binding energies from PySCF's G₀W₀ (density-fitted, by analytic continuation), and with no level moved. Each estimates a band of the photoelectron spectrum, without spin–orbit coupling, though beyond about 20 eV a real band often breaks up into satellites. Levels that DFT puts deeper than 40 eV only keep DFT's energies, and are marked so. A level's make-up is Löwdin's, in the free atoms' orbitals.", "dipole_and_polarisability": "ωB97M-V without its VV10 term, in PySCF, with all electrons in x2c-TZVPPall and diffuse functions. The polarisability is the electronic part alone, from the dipole in small static fields."}, "checks_against_measurements": ["On 13 measured peak cross sections of main-group molecules (etchants, CO2 and halides of Si, Ga, Ge and Sn), BEB on Hartree–Fock's levels is off by a mean of 1.54 Å² (20.6%), and it misses the limits that were set beforehand (20% in values, 50% in their differences, and 85% of those with the right sign). Its mean signed error is -9.8%, and its largest is 3.71 Å². Its differences between related molecules are 38% off, and 10 of the 11 that are clearly not zero have the right sign. On those 13, BEB on G₀W₀'s levels is off by 22.7%, and misses the limits too. On 7 more (alcohols, oxides of nitrogen and C2H2), which are too few to judge, the two are off by 12.5% and 20.6%, or 16.1% and 19.5% with a rough value for SiMe4.", "The rates, and the cross sections away from the peak, aren't checked.", "On 240 measured photoelectron bands up to 20 eV, of 50 small closed-shell molecules with no metal (matched in order), G₀W₀ is off by a mean of 0.24 eV (1.6%) and at most 1.0 eV, which passes the limit of 3% that was set beforehand. On 58 measured first bands of closed shells, many with heavy atoms, G₀W₀ is off by a mean of 0.15 eV (1.3%) and at most 0.5 eV, which passes the limit of 3% that was set beforehand. Radicals' aren't checked.", "On 16 measured polarisabilities (of hydrides, halides, three metallocenes and OsO4), ωB97M-V is off by a mean of 0.31 Å³ (3.6%), which passes the limit of 6% that was set beforehand, as do its trends. It had no case like this one, so this counts as unchecked."], "vertical_ionisation_energy_eV": {"ωB97M-V": 10.64, "PBE0-D3(BJ)": 10.25, "r²SCAN-D4": 9.94, "B2GP-PLYP-D3(BJ)": 10.65, "CCSD(T)": 10.87}, "Hartree–Fock_orbitals_[binding_eV,kinetic_eV,electrons]": [[12.2, 41.2, 2, "moved to the ionisation energy"], [12.5, 49.0, 4], [13.6, 31.9, 2], [13.6, 42.7, 2], [15.1, 31.3, 2], [16.7, 37.0, 4], [17.2, 40.6, 2], [17.6, 34.0, 2], [17.9, 42.3, 2], [19.9, 34.7, 2], [25.3, 40.8, 4], [36.8, 68.9, 4], [307.0, 436.1, 4], [559.2, 794.4, 4]], "BEB_cross_section_Å²": {"12 eV": 0.133, "15 eV": 0.901, "20 eV": 3.1, "30 eV": 7.01, "50 eV": 10.6, "70 eV": 11.5, "100 eV": 11.5, "200 eV": 9.43, "500 eV": 5.66, "1000 eV": 3.46}, "its_peak": {"eV": 82, "Å²": 11.7}, "BEB_rate_coefficient_for_Maxwellian_electrons_m³_per_s": {"kT = 2 eV": {"value": 1.3e-16, "with_the_methods'_highest_and_lowest_ionisation_energies": [1.2e-16, 1.7e-16]}, "kT = 3 eV": {"value": 1.4e-15, "with_the_methods'_highest_and_lowest_ionisation_energies": [1.3e-15, 1.6e-15]}, "kT = 5 eV": {"value": 1.1e-14, "with_the_methods'_highest_and_lowest_ionisation_energies": [1.1e-14, 1.2e-14]}, "kT = 10 eV": {"value": 6.8e-14, "with_the_methods'_highest_and_lowest_ionisation_energies": [6.7e-14, 7e-14]}}, "on_G₀W₀'s_levels": {"G₀W₀_levels_[binding_eV,kinetic_eV,electrons,make-up]": [[11.1, 55.3, 2, "71% O 2p"], [11.4, 53.3, 2, "69% O 2p, 20% H 1s"], [11.5, 46.5, 2, "51% O 2p, 33% H 1s"], [12.5, 46.5, 2, "50% O 2p, 23% H 1s"], [12.9, 27.3, 2, "44% H 1s, 23% Si 3p"], [14.4, 33.6, 2, "36% H 1s, 23% O 2p"], [15.6, 34.9, 4, "46% C 2p, 24% O 2p"], [16.1, 36.9, 2, "35% O 2p, 32% C 2p"], [16.3, 31.8, 2, "39% C 2p, 30% O 2p"], [16.6, 44.3, 2, "48% O 2p, 30% C 2p"], [18.4, 33.8, 2, "31% O 2p, 23% H 1s"], [22.8, 42.3, 4, "38% C 2s, 30% H 1s"], [31.4, 68.9, 4, "65% O 2s"], [281.0, 435.6, 4, "99% C 1s", "DFT's"], [522.9, 793.8, 4, "100% O 1s", "DFT's"]], "BEB_cross_section_Å²": {"12 eV": 0.153, "15 eV": 1.18, "20 eV": 3.87, "30 eV": 8.16, "50 eV": 11.9, "70 eV": 12.9, "100 eV": 12.7, "200 eV": 10.3, "500 eV": 6.16, "1000 eV": 3.76}, "its_peak": {"eV": 80, "Å²": 12.9}, "BEB_rate_coefficient_for_Maxwellian_electrons_m³_per_s": {"kT = 2 eV": 1.7e-16, "kT = 3 eV": 1.7e-15, "kT = 5 eV": 1.3e-14, "kT = 10 eV": 7.9e-14}, "agreement": "Its first level, at 11.05 eV, is 4% above ωB97M-V's vertical ionisation energy. Its peak is 11% above that on Hartree–Fock's levels, and its rate at kT = 3 eV is 26% above theirs."}, "in_ωB97M-V": {"dipole_moment_D": 1.11, "mean_polarisability_Å³": 8.86}, "atoms_in_ωB97X-D3(BJ)_Å": "Si 0.000 0.000 0.000; H 0.074 1.424 -0.407; H -1.387 -0.497 0.160; C 0.843 -2.234 -1.200; O 0.774 -0.817 -1.193; H 1.522 -2.604 -0.413; H -0.152 -2.688 -1.046; H 1.228 -2.560 -2.179; C 2.021 0.215 1.735; O 0.697 -0.219 1.469; H 2.174 1.262 1.417; H 2.760 -0.419 1.215; H 2.199 0.148 2.819", "run_times": ["ωB97X-D3(BJ) relaxations of a neutral species, with its vibrations, and its single points in four functionals and with spin–orbit coupling, and its ions at that structure, its Hartree–Fock orbitals and its dipole in small fields, in PySCF (13 atoms): 454 s on 4 vCPUs (AMD EPYC).", "ωB97X-D3(BJ) single points of a neutral and its cation, with the neutral's Hartree–Fock orbitals and G0W0 levels, in PySCF (13 atoms): 70 s on 4 vCPUs (AMD EPYC)."]}